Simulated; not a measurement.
{"formula": "Mg3SeS2", "space_group": "Cc", "property": "Seebeck coefficient against doping and temperature", "of": {"carriers": "electrons"}, "method": {"name": "Boltzmann equation at a constant relaxation time, on HSE06's bands with spin–orbit coupling, as our own script fitted them to its levels and r²SCAN's", "program": "The DFT code and BoltzTraP2 26.3.1", "known_error": "In our only tests with gaps over 1 eV in r²SCAN, on three oxides and TiCoSb, whose gaps reach 2.2 eV, it fell short of all 14 measured coefficients, typically by a third."}, "notes": ["BoltzTraP2 interpolated the bands from 186 k-points that symmetry leaves distinct, and misses further points near the edges by about 2 meV.", "Each mass is that of one parabolic band with as many electrons and the same conductivity or Seebeck coefficient.", "The values without an axis are for grains of all orientations side by side. In so low a symmetry the axes are the conductivity's principal ones, which are found anew at each doping and temperature.", "While one sign of carrier conducts, the coefficient depends on how the relaxation time changes with energy, and not on its length. The second set of values has scattering in proportion to the density of states, which in doped crystals missed measurements by more, nearly always falling short, and sometimes had the wrong sign.", "Doping only moves the Fermi level in the static crystal's bands, which is crude at 10²¹ per cm³. Phonon drag and polarons are left out, and whether the crystal can be so doped or so heated isn't calculated.", "The remaining notes are on the crystal's structure and ground state.", "The gap in r²SCAN is typically 20 to 30% too narrow, by our tests."], "caution": "Some of these results are doubtful; see the notes after them.", "values": {"net_doping_per_cm3": [1e+18, 1e+19, 1e+20, 1e+21], "seebeck_coefficient_microvolt_per_K": {"300 K": [-314, -136, -37, null], "600 K": [-405, -215, -85, null], "900 K": [-470, -278, -135, null]}, "seebeck_coefficient_with_scattering_by_density_of_states_microvolt_per_K": {"300 K": [-265, -100, -11, null], "600 K": [-353, -166, -23, null], "900 K": [-403, -210, -46, null]}, "seebeck_coefficient_by_axis_microvolt_per_K": {"best conducting": {"300 K": [-314, -136, -37, null], "600 K": [-405, -215, -91, null], "900 K": [-473, -281, -142, null]}, "second": {"300 K": [-314, -136, -38, null], "600 K": [-406, -216, -84, null], "900 K": [-468, -276, -132, null]}, "third": {"300 K": [-314, -136, -37, null], "600 K": [-405, -215, -82, null], "900 K": [-468, -275, -130, null]}}, "conductivity_over_relaxation_time_1e18_per_ohm_m_s": {"300 K": [0.11, 1.1, 9.8, null], "600 K": [0.11, 1.1, 9.6, null], "900 K": [0.1, 1.0, 9.4, null]}, "conductivity_over_relaxation_time_by_axis_1e18_per_ohm_m_s": {"best conducting": {"300 K": [0.11, 1.1, 9.8, null], "600 K": [0.11, 1.1, 9.8, null], "900 K": [0.1, 1.0, 9.8, null]}, "second": {"300 K": [0.11, 1.1, 9.7, null], "600 K": [0.11, 1.1, 9.6, null], "900 K": [0.1, 1.0, 9.3, null]}, "third": {"300 K": [0.11, 1.1, 9.7, null], "600 K": [0.11, 1.1, 9.5, null], "900 K": [0.1, 1.0, 9.1, null]}}, "fermi_level_above_the_conduction_band_bottom_eV": {"300 K": [-0.03, 0.06, 0.29, null], "600 K": [-0.11, 0.02, 0.28, null], "900 K": [-0.22, -0.03, 0.25, null]}, "conductivity_mass_in_electron_masses": {"300 K": [0.25, 0.26, 0.29, null], "600 K": [0.26, 0.26, 0.29, null], "900 K": [0.27, 0.28, 0.3, null]}, "seebeck_mass_in_electron_masses": {"300 K": [0.25, 0.25, 0.27, null], "600 K": [0.25, 0.25, 0.32, null], "900 K": [0.28, 0.28, 0.38, null]}, "highest_power_factor_over_relaxation_time_1e10_W_per_m_K2_s": {"300 K": 4.9, "600 K": 17, "900 K": 33}, "doping_at_that_power_factor_per_cm3": {"300 K": 3e+20, "600 K": 4e+20, "900 K": 4e+20}, "seebeck_coefficient_at_that_power_factor_microvolt_per_K": {"300 K": -41, "600 K": -75, "900 K": -99}, "with_a_coefficient_of_at_least_100_microvolt_per_K": {"highest_power_factor_over_relaxation_time_1e10_W_per_m_K2_s": {"300 K": 2.0, "600 K": 6.1, "900 K": 32}, "doping_at_that_power_factor_per_cm3": {"300 K": 1e+19, "600 K": 6e+19, "900 K": 4e+20}, "seebeck_coefficient_at_that_power_factor_microvolt_per_K": {"300 K": -131, "600 K": -100, "900 K": -100}}, "gap_of_these_bands_eV": 4.02}, "structure": {"cell": {"a": 7.048, "b": 12.214, "c": 7.043, "beta": 109.4}, "sites": [["Mg", "4a", 0, 0.0828, 0], ["Mg", "4a", 0.0153, 0.2435, 0.5009], ["Mg", "4a", 0.0179, 0.4105, 0.013], ["Se", "4a", 0.3858, 0.0851, 0.1286], ["S", "4a", 0.3856, 0.2524, 0.6301], ["S", "4a", 0.3863, 0.4172, 0.1297]], "relaxed_in": "r²SCAN", "starting_structure": "a calculated one from the Alexandria database"}, "ground_state": {"method": "r²SCAN", "program": "dft", "energy_above_hull_meV_per_atom": 27, "magnetic_order": "none"}, "notes_on_the_results": {"notes": ["The bands are r²SCAN's, corrected by a fit to HSE06's own levels at 38 k-points. Near the edges the fit misses a point that is left out of it by about 1 meV, on average.", "The bands have a gap of 4.02 eV, against a gap of 3.69 eV in r²SCAN with spin–orbit coupling.", "Within 0.3 eV of their bottom, the conduction bands have minima at Γ (one valley).", "A null Seebeck coefficient at one doping is where the Fermi level would lie over 0.5 eV beyond the gap, which wasn't calculated.", "The highest power factor is sought among the dopings of 10¹⁷ to 10²¹ per cm³ that give the coefficient the carriers' own sign, and leave the Fermi level within 0.5 eV of the gap. At 300, 600 and 900 K it is still rising at one of those limits. At 300, 600 and 900 K its coefficient is under 100 μV/K in size, so the carriers' own conduction of heat would leave a poor thermoelectric."]}, "run_times": {"this_property": ["r²SCAN+SOC single point with band energies, 5 runs (12 atoms, 36 k-points): from 13 s (bands at 8 k-points) to 59 s (bands at 122 k-points) on 16 vCPUs, summing to 2.4 min.", "Gaussian-process model of a hybrid's correction to the bands, 3 runs: 2 to 3 s each on 4 vCPUs (AMD EPYC), summing to 7 s.", "HSE06+SOC single point with band energies, 2 runs (12 atoms, 18 k-points, light settings): 2.3 min (bands at 12 k-points) and 3.2 min (bands at 18 k-points) on 16 vCPUs (AMD EPYC).", "BoltzTraP2, band interpolation and Boltzmann transport (12 atoms, 22 bands, 186 irreducible k-points): 10 s on 4 vCPUs (AMD EPYC).", "BoltzTraP2, band interpolation and search for valleys (12 atoms, 22 bands, 186 irreducible k-points): 4 s on 4 vCPUs (AMD EPYC).", "Together these used 2.1 vCPU-hours."]}}